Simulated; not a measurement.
{"formula": "NaGaP", "space_group": "C2/m", "property": "orbital make-up of the electronic states", "method": {"name": "r²SCAN, with Löwdin's projections of the states", "program": "our DFT code", "known_error": "In our tests on 61 crystals, our DFT code and VASP agreed within 0.05 eV on a centre and 1 point on a share nine times in ten, but another choice of orbitals often changes a share by 10 to 60% of itself, and typically moves a centre by 0.1 eV, or by 0.3 for an early metal's d and 0.7 for a metal's p."}, "notes": ["Our DFT code projects the states on free atoms' orbitals, made orthogonal by Löwdin's method, and our own script averages over energy, so counts and shares are approximate.", "A shell's centre is the mean energy of the middle 80% of its filled states, over all its element's atoms, and its marks are the means around their 10% and 90% points. Its count includes its share of the bonds, so a formally empty shell has one too.", "Energies are from the valence-band top, and states are counted down to −17 eV. A shell may have gaps between its marks, so its centre is a mean and needn't be a level. Weight in a distant band can pull a mark far out, and the centre too.", "The shares of the highest filled and the lowest empty state are means over any states that are degenerate with them. Those within 0.3 eV can differ, since a flatter band nearby can outweigh that state.", "The rest of the states lies in shells that aren't named, such as most elements' outer s, or in no orbital, as between the atoms. Most metals' empty p shells aren't projected on, so their neighbours' counts and shares take in part of that weight."], "values": {"filled_shells": {"Ga 4s": {"electrons_per_atom": 1.1, "centre_eV": -7.01, "lower_mark_eV": -11.9, "upper_mark_eV": -3.1}, "Ga 4p": {"electrons_per_atom": 1.9, "centre_eV": null, "lower_mark_eV": null, "upper_mark_eV": -1.5}, "P 3p": {"electrons_per_atom": 4.1, "centre_eV": -2.89, "lower_mark_eV": -6.0, "upper_mark_eV": -1.2}}, "shares_within_0.3_eV_of_the_valence_band_top_percent": {"P 3p": 64, "Ga 4p": 15, "Ga 4s": 10, "the rest": 11}, "shares_within_0.3_eV_of_the_conduction_band_bottom_percent": {"Ga 4s": 31, "Ga 4p": 25, "P 3p": 19, "the rest": 25}, "shares_of_the_highest_filled_state_percent": {"P 3p": 71, "Ga 4s": 12, "Ga 4p": 9, "the rest": 8}, "shares_of_the_lowest_empty_state_percent": {"Ga 4s": 42, "Ga 4p": 11, "P 3p": 10, "the rest": 37}}, "structure": {"cell": {"a": 9.583, "b": 3.865, "c": 7.024, "beta": 100.09}, "sites": [["Na", "4i", 0.125, 0, 0.3443], ["Ga", "4i", 0.3812, 0, 0.0511], ["P", "4i", 0.1783, 0, 0.7708]], "relaxed_in": "r²SCAN", "starting_structure": "a calculated one from the Alexandria database"}, "ground_state": {"method": "r²SCAN", "program": "our DFT code", "energy_above_hull_meV_per_atom": 0, "magnetic_order": "none"}, "notes_on_the_results": {"notes": ["Part of Ga 4p lies far down, among the s bands, which pull its lower mark down to −11.0 eV, and can pull its centre too, which comes out at −4.75 eV, so neither is given as a value.", "The remaining notes are on the crystal's structure and ground state.", "At its size, the gap in r²SCAN is typically 20 to 40% too narrow, by our tests, and can be under half the real one."]}, "run_times": {"this_property": ["Our DFT code, r²SCAN single point with density of states (6 atoms, 320 k-points, 2,048-point k-mesh for the density of states): 17 s on 16 vCPUs (Intel Xeon)."]}}